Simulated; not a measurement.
{"formula": "ScSbTe3", "space_group": "Pnma", "property": "point defect", "of": {"defect": "Mg on Sc's site"}, "method": {"name": "HSE06 supercell at one k-point, with the atoms held where r²SCAN+rVV10 left them after a search in PBEsol, and corrected for its size", "program": "VASP 6.6.1, with our DFT code for the band gap and the permittivities, and pydefect 0.10.1 for the correction", "known_error": "Only two deep acceptors' levels were checked, which were 0.06 and 0.13 eV deeper than measured."}, "notes": ["Charges from +1 to −1 were calculated, in a supercell of 60 atoms whose images lie 10.5 Å apart. There, at one mean-value k-point, away from Γ, VASP relaxed nine defect structures with PBEsol, and then, with r²SCAN+rVV10, the best at each charge that the defect held. A relaxation stops, often at its first step in the second functional, once it is predicted to gain under 4 meV more in the first or 8 meV in the second, and that gain is counted. One that runs out of steps may have up to 50 meV left. The size correction (after Kumagai and Oba) uses a static permittivity of 19 to 35 by axis.", "Only the nearest neighbours are listed, so longer bonds may be left out.", "The remaining notes are on the crystal's structure and ground state.", "Without spin–orbit coupling, a narrow gap in r²SCAN+rVV10 of a compound of Sb, Te, Hg or Tl can be too wide as well as too narrow.", "With spin–orbit coupling a gap in r²SCAN+rVV10 is usually too narrow, so it needn't be nearer the real one than the gap without."], "caution": "Some of these results are doubtful; see the notes after them.", "values": {"host_band_gap_eV": 1.15, "stable_charges": [0, -1], "transition_levels": [{"charges": "0/-1", "above_valence_band_eV": null, "below_conduction_band_eV": null}]}, "structure": {"cell": {"a": 10.54, "b": 4.187, "c": 14.708}, "sites": [["Sc", "4c", 0.1518, 0.25, 0.0357], ["Sb", "4c", 0.047, 0.25, 0.6447], ["Te", "4c", 0.1666, 0.25, 0.4688], ["Te", "4c", 0.2885, 0.25, 0.2102], ["Te", "4c", 0.4944, 0.25, 0.6212]], "relaxed_in": "r²SCAN+rVV10", "starting_structure": "a calculated one from the Alexandria database"}, "ground_state": {"method": "r²SCAN+rVV10", "program": "our DFT code", "energy_above_hull_meV_per_atom": 21, "magnetic_order": "none"}, "notes_on_the_results": {"notes": ["VASP then ran HSE06 on three of the defect's structures and on the perfect cell, with the atoms held. Those are the states that were stable in r²SCAN or might become so, and the hybrid hasn't tested any other charge. The valence-band top is the perfect cell's highest level, moved by r²SCAN's step from its k-point to the true top, and the gap of 1.2 eV is HSE06's by our DFT code. These values leave out spin–orbit coupling, which narrows the ground state's gap by 0.16 eV.", "A carrier is widely spread in the hybrid. In so small a cell its exchange with itself and the size correction then make its level too deep, so that isn't settled. In our tests such acceptors came out 0.15 to 0.35 eV deeper than measured.", "As the Fermi level rises through the gap, the defect's charge goes from 0 to −1. (0/−1) isn't settled, and came out 0.08 eV above the valence-band top and 1.07 eV below the conduction-band bottom. No positive state was found to be stable in the gap (though the crossing (+1/0) lies only 0.11 eV inside the valence band).", "Counting from the valence-band top, the study from r²SCAN+rVV10's energies, in the same gap, has (0/−1) shallow, about 0.013 eV from the valence-band top by a hydrogen-like model.", "At a charge of −1, it has 6 Te at 2.85 to 3.06 Å, where Sc had 6 Te at 2.84 to 3.00 Å. At a charge of 0, with one unpaired electron, it has 6 Te at 2.86 to 3.07 Å, where Sc had 6 Te at 2.84 to 3.00 Å.", "At a charge of 0 a carrier has a wide orbital, which in so small a cell gains up to 0.07 eV too much by exchange with itself, so it may be bound that much less.", "The remaining notes are on the crystal's structure and ground state.", "The ground state's band edges weren't searched for again with spin–orbit coupling, so its gap with that may be too wide."]}, "run_times": {"this_property": ["Our DFT code, r²SCAN single point, 2 runs (20 atoms): 11 s (16 k-points) and 35 s (60 k-points) on 4 vCPUs.", "Our DFT code, r²SCAN single point with band energies, 2 runs (20 atoms, 48 k-points): 9 s (bands at 12 k-points) and 27 s (bands at 75 k-points) on 16 vCPUs (AMD EPYC).", "Our DFT code, r²SCAN single point with band energies (20 atoms, 32 k-points, bands at 4 k-points): 28 s on 4 vCPUs (Intel Xeon 6975P-C).", "Our DFT code, HSE06 single point with band energies (20 atoms, 24 k-points, bands at 5 k-points): 6.2 min on 32 vCPUs (AMD EPYC).", "Our DFT code, r²SCAN DFPT Γ-point phonons, permittivity and Born charges with their ground state (20 atoms, 48 k-points, 180-point k-mesh for the density and further k-points of its own for the field's response): 19 s on one H100 GPU.", "Our DFT code, r²SCAN DFPT Γ-point phonons with their ground state (20 atoms, 144 k-points): 6.0 min on 16 vCPUs (AMD EPYC).", "pydefect, finite-size charge corrections, 10 runs: 2 to 3 s each on 4 vCPUs (AMD EPYC), summing to 26 s.", "Its runs, timed or not, include those on the perfect crystal, and the semilocal search for the defect's structures."]}}